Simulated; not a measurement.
{"material": "amorphous SiO₂/largely crystalline HfO₂ with an oxide layer of 75% Mg and 25% Zr", "family": "dipole layers between amorphous silica and largely crystalline hafnia", "design": {"dopant": "Zr", "codopant": "Mg", "share": 75}, "added_cations_1e14_per_cm2": {"Mg": 5.44, "Zr": 1.81}, "method": "Learned potentials made this structure. NEP89 quenched the two films, and PET-MAD relaxed them, and then, with every mass set to 25 u, melted the middle of the stack at 5000 K, held it at 3200 K for 4.5 ps, cooled it to 1400 K in 9 ps and then to 100 K, and relaxed it. r²SCAN at 500 eV (PAW, Γ point, dipole correction) then relaxed it for up to 12 steps, towards 0.12 eV/Å. Atoms tagged 0 stayed where the potentials put them, and those tagged 2 moved as one body. The undoped stacks' and crystalline oxides' values were calculated beforehand in the DFT code, with the same PAW files. A threshold shift is the vacuum step of a blank, which is the same stack with a layer of HfO₂, less this stack's.", "check_against_measurements": "This method missed its check: for six elements, differences between mean shifts were 0.32 V off, where 0.25 was allowed and predicting no change gives 0.44. That supports a large change's direction, and not its size. The other quantities are unchecked. No measured shift was compared for Zr.", "limits": "There is no silicon channel, gate metal or fixed charge, and the layer was put at the interface by hand. The potentials have no explicit long-range electrostatics. PET-MAD's energies favour large dipoles more than r²SCAN's do, so it probably exaggerates differences between layers. The slab's free faces can set its gap. The melt's height is fixed by an assumed volume for each oxide, which the added thickness mostly repeats.", "note": "This is one small glass. Its step scatters from glass to glass by 0.6 to 1.2 V, depending on the layer, so only the mean of many is a prediction. A state's shares are as the DFT code divides it among the atoms, and another division would give other shares.", "zero_of_the_shifts": "The blank only adds HfO₂ to HfO₂, which should shift nothing, yet its vacuum step lies 0.26 ± 0.05 V from that of the stack with no layer, for an unknown cause. So the zero of these shifts is unsure by about that much, and those from the blank were mostly more negative than the measured ones. This layer's mean shift is negative from the blank and positive from the stack with no layer, so the calculation doesn't show which way it moves a threshold.", "threshold_shift_of_all_cells_V": {"mean": -0.155, "standard_error": 0.074, "cells": 128, "mean_from_the_stack_with_no_layer": 0.11}, "r2SCAN": {"vacuum_step_hafnia_less_silica_eV": -0.368, "slab_gap_eV": 4.126, "highest_filled_state_shares": {"O": 0.95, "Si": 0.0, "Hf": 0.05, "Zr": 0.0, "Mg": 0.0}, "lowest_empty_state_shares": {"O": 0.53, "Si": 0.06, "Hf": 0.14, "Zr": 0.08, "Mg": 0.2}, "threshold_shift_V": -0.639, "largest_force_left_eV_per_angstrom": 0.095, "dopants": {"Mg": {"effective_coordination_number": 4.31, "oxygen_bond_angstrom": 2.027, "share_of_its_oxygens_on_Si": 0.39, "share_of_its_oxygens_on_Hf": 0.65}, "Zr": {"effective_coordination_number": 6.1, "oxygen_bond_angstrom": 2.144, "share_of_its_oxygens_on_Si": 0.31, "share_of_its_oxygens_on_Hf": 0.85}}, "Si_O_Si_bridges": 42, "oxygens_on_one_Si": 12, "O_O_bonds": 0}, "structure_from_the_learned_potentials": {"cell_angstrom": [10.5, 10.5, 28.0], "elements": "O Si O Si O O O O O O Si O Si O O O O Si O Si O O O Si O O Si O O O O Si Si Si O O Si O Si O O O O O O O Si Si Si O Si O Si Si O Si O O O O Si O Si Si O O O O O O Si O O Hf O O Hf Hf Hf Hf O Hf O O Hf O Hf Hf Hf Hf O Hf O O O Hf O O Hf Hf O O O O O O O O O O O Hf Hf O O O O O Hf O Hf Hf O Hf Hf O O O Hf O O O O O O O Hf O O O O O O O O O Zr Mg O Mg Mg O O O O O Zr O Mg O Mg Mg", "tags": "011100111010010010100100011001100000111000110001110100000111101111111011211212222112122221111221122112222122121211212221211211122221121111121211111111111111111111", "positions_angstrom": [[3.092, 1.121, 7.553], [8.24, 0.134, 15.623], [5.326, 6.142, 9.778], [5.892, 9.466, 10.848], [2.183, 6.984, 5.762], [3.866, 6.94, 7.803], [1.887, 2.333, 9.428], [10.462, 6.937, 10.483], [4.322, 9.658, 10.47], [9.058, 6.115, 8.471], [2.748, 9.648, 10.858], [5.565, 9.463, 7.395], [1.804, 0.98, 8.519], [0.477, 4.578, 9.436], [3.583, 2.873, 5.739], [0.832, 9.074, 6.401], [9.914, 2.253, 9.937], [8.568, 6.41, 6.961], [1.934, 10.278, 9.612], [7.041, 9.083, 7.956], [3.903, 4.361, 8.036], [6.032, 8.065, 11.657], [1.005, 6.893, 8.074], [4.42, 4.039, 6.522], [9.868, 6.897, 6.072], [2.949, 8.182, 14.011], [7.177, 1.542, 11.914], [9.535, 0.22, 5.392], [8.294, 2.97, 8.022], [4.074, 10.458, 14.325], [4.5, 5.424, 15.162], [8.001, 0.454, 5.925], [0.483, 0.132, 6.127], [3.167, 1.306, 5.948], [6.786, 10.088, 5.187], [8.024, 4.979, 6.338], [3.027, 5.272, 11.762], [6.745, 5.643, 12.06], [7.67, 4.32, 11.879], [7.524, 7.674, 7.203], [7.779, 2.079, 5.747], [0.487, 0.898, 7.574], [6.872, 9.204, 9.567], [0.082, 8.0, 12.834], [7.997, 10.326, 7.454], [5.934, 3.531, 6.729], [3.774, 6.914, 6.158], [8.44, 2.752, 9.594], [0.724, 3.161, 10.192], [1.579, 5.866, 12.253], [7.532, 3.424, 6.67], [3.492, 3.884, 12.444], [3.947, 5.738, 8.909], [5.308, 9.598, 5.798], [4.627, 8.132, 5.447], [0.841, 7.464, 6.55], [4.285, 0.281, 5.38], [7.498, 1.652, 10.308], [6.271, 0.185, 11.865], [1.764, 2.391, 14.549], [2.675, 9.783, 13.905], [4.343, 5.45, 5.694], [0.034, 6.098, 9.124], [5.604, 6.552, 11.33], [8.122, 4.172, 10.345], [1.338, 10.143, 14.75], [1.017, 3.209, 11.774], [2.926, 5.432, 10.131], [8.272, 1.584, 13.066], [1.712, 0.873, 5.316], [0.925, 7.316, 11.724], [6.512, 3.111, 12.195], [3.614, 3.2, 20.806], [3.881, 7.353, 15.571], [9.946, 5.084, 18.093], [8.814, 8.447, 22.761], [1.008, 1.509, 16.292], [10.111, 3.196, 22.389], [2.2, 8.448, 21.288], [4.863, 3.196, 22.39], [6.335, 10.196, 20.998], [6.132, 8.543, 17.725], [7.501, 8.323, 19.159], [8.864, 6.695, 20.803], [9.321, 10.486, 18.658], [8.814, 1.449, 22.76], [10.111, 6.695, 22.388], [10.112, 10.195, 22.39], [7.448, 1.446, 21.285], [0.557, 5.274, 16.366], [5.058, 6.548, 17.515], [6.126, 4.843, 16.694], [8.518, 9.298, 14.735], [8.863, 10.195, 20.803], [3.565, 8.449, 22.764], [3.478, 6.755, 18.756], [2.574, 1.35, 19.201], [3.565, 4.953, 22.765], [2.199, 4.949, 21.289], [8.717, 6.656, 18.656], [7.545, 4.967, 19.143], [0.755, 4.946, 22.811], [3.565, 1.449, 22.763], [8.815, 4.948, 22.761], [1.086, 6.698, 21.0], [4.559, 3.694, 17.245], [8.865, 3.196, 20.802], [6.008, 8.445, 22.809], [8.069, 9.98, 17.142], [6.336, 3.196, 21.0], [2.208, 8.424, 19.139], [4.862, 10.195, 22.39], [4.864, 0.997, 15.733], [1.658, 3.48, 16.983], [6.007, 1.446, 22.811], [2.202, 8.163, 11.13], [1.086, 3.196, 21.001], [1.086, 10.198, 21.001], [7.449, 4.946, 21.285], [4.61, 2.666, 14.645], [2.198, 1.448, 21.289], [1.088, 8.331, 17.352], [3.13, 8.862, 16.845], [7.448, 8.447, 21.286], [3.503, 10.19, 18.531], [1.786, 5.077, 14.772], [7.893, 1.428, 19.175], [3.614, 10.197, 20.805], [4.862, 6.695, 22.389], [6.335, 6.696, 20.998], [3.614, 6.699, 20.805], [2.61, 5.037, 19.226], [3.052, 1.177, 16.67], [0.757, 8.446, 22.813], [10.148, 1.868, 18.072], [5.71, 8.223, 15.622], [8.724, 3.226, 18.613], [7.641, 3.406, 16.922], [8.872, 4.251, 12.931], [0.757, 1.446, 22.813], [0.568, 10.244, 17.346], [6.007, 4.945, 22.811], [4.727, 8.522, 19.078], [9.461, 1.235, 15.53], [7.569, 6.717, 16.928], [10.495, 7.299, 15.962], [3.124, 3.753, 15.545], [5.251, 4.22, 13.509], [5.292, 10.47, 17.536], [10.399, 8.792, 14.479], [7.564, 7.684, 15.223], [6.929, 1.065, 15.332], [9.904, 4.039, 15.246], [4.281, 6.233, 12.216], [10.012, 8.285, 18.617], [6.811, 4.442, 14.795], [8.264, 3.003, 14.735], [2.284, 6.505, 17.008], [0.426, 4.317, 13.381], [2.516, 10.478, 12.311], [3.108, 3.208, 18.704], [2.43, 2.178, 12.711]]}, "structure_after_r2SCAN": {"cell_angstrom": [10.5, 10.5, 28.0], "elements": "O Si O Si O O O O O O Si O Si O O O O Si O Si O O O Si O O Si O O O O Si Si Si O O Si O Si O O O O O O O Si Si Si O Si O Si Si O Si O O O O Si O Si Si O O O O O O Si O O Hf O O Hf Hf Hf Hf O Hf O O Hf O Hf Hf Hf Hf O Hf O O O Hf O O Hf Hf O O O O O O O O O O O Hf Hf O O O O O Hf O Hf Hf O Hf Hf O O O Hf O O O O O O O Hf O O O O O O O O O Zr Mg O Mg Mg O O O O O Zr O Mg O Mg Mg", "tags": "011100111010010010100100011001100000111000110001110100000111101111111011211212222112122221111221122112222122121211212221211211122221121111121211111111111111111111", "positions_angstrom": [[3.092, 1.121, 7.553], [8.027, 0.105, 15.431], [5.334, 6.147, 9.741], [5.794, 9.506, 10.805], [2.183, 6.984, 5.762], [3.866, 6.94, 7.803], [1.914, 2.281, 9.477], [10.484, 6.765, 10.496], [4.242, 9.722, 10.382], [9.058, 6.115, 8.471], [2.663, 9.586, 10.735], [5.565, 9.463, 7.395], [1.804, 0.98, 8.519], [0.497, 4.493, 9.264], [3.583, 2.873, 5.739], [0.832, 9.074, 6.401], [9.916, 2.18, 9.874], [8.568, 6.41, 6.961], [1.859, 10.185, 9.477], [7.041, 9.083, 7.956], [3.903, 4.361, 8.036], [5.856, 8.11, 11.638], [1.005, 6.893, 8.074], [4.42, 4.039, 6.522], [9.868, 6.897, 6.072], [2.801, 8.172, 13.834], [7.066, 1.61, 11.839], [9.535, 0.22, 5.392], [8.294, 2.97, 8.022], [3.765, 10.561, 14.056], [4.311, 5.417, 15.069], [8.001, 0.454, 5.925], [0.483, 0.132, 6.127], [3.167, 1.306, 5.948], [6.786, 10.088, 5.187], [8.024, 4.979, 6.338], [3.038, 5.191, 11.737], [6.94, 5.812, 11.911], [7.699, 4.382, 11.853], [7.524, 7.674, 7.203], [7.779, 2.079, 5.747], [0.487, 0.898, 7.574], [6.829, 9.202, 9.566], [0.149, 8.079, 12.673], [7.997, 10.326, 7.454], [5.934, 3.531, 6.729], [3.774, 6.914, 6.158], [8.451, 2.736, 9.584], [0.697, 3.132, 10.134], [1.672, 5.877, 12.261], [7.532, 3.424, 6.67], [3.41, 3.769, 12.39], [3.947, 5.738, 8.909], [5.308, 9.598, 5.798], [4.627, 8.132, 5.447], [0.841, 7.464, 6.55], [4.285, 0.281, 5.38], [7.426, 1.688, 10.246], [6.149, 0.257, 11.79], [1.534, 2.432, 14.378], [2.41, 9.745, 13.731], [4.343, 5.45, 5.694], [0.045, 6.034, 9.087], [5.644, 6.555, 11.287], [8.234, 4.155, 10.354], [1.102, 10.083, 14.622], [0.935, 3.234, 11.708], [2.931, 5.398, 10.115], [8.154, 1.634, 12.986], [1.712, 0.873, 5.316], [0.988, 7.256, 11.662], [6.457, 3.229, 12.102], [3.34, 3.255, 20.606], [3.653, 7.351, 15.428], [9.688, 5.123, 17.958], [8.54, 8.502, 22.561], [0.758, 1.6, 16.167], [9.837, 3.25, 22.189], [1.926, 8.503, 21.088], [4.589, 3.251, 22.19], [6.06, 10.251, 20.799], [5.886, 8.591, 17.545], [7.253, 8.365, 18.973], [8.589, 6.75, 20.603], [9.085, 10.542, 18.476], [8.54, 1.504, 22.561], [9.837, 6.75, 22.189], [9.838, 10.25, 22.19], [7.174, 1.501, 21.085], [0.403, 5.279, 16.291], [4.827, 6.632, 17.347], [5.93, 4.901, 16.61], [8.271, 9.261, 14.542], [8.589, 10.25, 20.604], [3.291, 8.504, 22.564], [3.238, 6.805, 18.582], [2.318, 1.399, 18.995], [3.29, 5.007, 22.565], [1.924, 5.004, 21.089], [8.477, 6.727, 18.456], [7.239, 5.028, 18.892], [0.481, 5.001, 22.611], [3.29, 1.504, 22.563], [8.54, 5.002, 22.562], [0.812, 6.753, 20.8], [4.345, 3.815, 17.188], [8.59, 3.251, 20.602], [5.734, 8.5, 22.609], [7.859, 9.99, 16.961], [6.062, 3.25, 20.8], [1.959, 8.472, 18.93], [4.588, 10.25, 22.19], [4.653, 0.925, 15.531], [1.484, 3.513, 16.902], [5.733, 1.5, 22.612], [2.244, 8.057, 10.956], [0.811, 3.251, 20.802], [0.812, 10.253, 20.801], [7.175, 5.001, 21.085], [4.543, 2.688, 14.611], [1.924, 1.502, 21.089], [0.858, 8.41, 17.133], [2.909, 8.934, 16.628], [7.174, 8.501, 21.086], [3.258, 10.234, 18.355], [1.625, 5.051, 14.719], [7.652, 1.47, 18.979], [3.34, 10.252, 20.605], [4.588, 6.75, 22.189], [6.06, 6.75, 20.798], [3.34, 6.754, 20.605], [2.32, 5.103, 19.034], [2.872, 1.323, 16.439], [0.482, 8.501, 22.613], [9.895, 1.943, 17.891], [5.446, 8.31, 15.432], [8.48, 3.279, 18.44], [7.381, 3.379, 16.761], [8.83, 4.256, 12.97], [0.482, 1.5, 22.613], [0.406, 10.337, 17.242], [5.733, 5.0, 22.611], [4.48, 8.579, 18.905], [9.26, 1.178, 15.38], [7.322, 6.789, 16.74], [10.282, 7.293, 15.792], [2.992, 3.712, 15.477], [5.126, 4.23, 13.461], [5.053, 10.508, 17.367], [10.15, 8.758, 14.293], [7.247, 7.665, 14.987], [6.722, 1.032, 15.143], [9.783, 3.876, 15.296], [4.41, 6.011, 12.207], [9.779, 8.336, 18.4], [6.694, 4.575, 14.694], [8.073, 3.024, 14.692], [2.065, 6.584, 16.849], [0.371, 4.058, 13.444], [2.252, 10.402, 12.132], [2.878, 3.269, 18.56], [2.316, 2.085, 12.605]]}, "run_times": ["melt and quench of 2 cells with the learned potential PET-MAD, 64 runs (162 atoms): 2,016 to 4,498 s each on 4 vCPUs (AMD EPYC, Intel Xeon).", "r²SCAN relaxation, 128 runs (162 atoms): 100 to 1,011 s each on 16 vCPUs (AMD EPYC, Intel Xeon).", "HSE06 single point, 4 runs (162 atoms): 415 to 846 s each on 16 vCPUs (AMD EPYC, Intel Xeon)."]}